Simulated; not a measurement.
{"formula": "YB4", "space_group": "P4/mbm", "property": "surface energy and work function", "of": {"face": "(2 2 1)", "terminations": ["2 B, with Y at 0.48 Å beneath it as cut", "Y, with 4 B at 0.12 Å beneath it as cut"]}, "method": {"name": "r²SCAN on a slab", "program": "dft", "known_error": "In our r²SCAN tests, work functions were 0.2 eV too low on average and up to 0.7 (37 faces of 16 crystals), and five elements' mean surface energies within 21% of measurement; compounds' are untested."}, "notes": ["The surface stress is rough: in our test on one face of a metal, it went from 0.8 to 1.9 N/m with the mesh and the thickness.", "The slab's two sides differ, so its energy and stress are their means, and any pair of numbers is in the order of the terminations.", "The slab is bare and stoichiometric. A learned potential (PET-OMat) chose its cut and starting positions, from which r²SCAN relaxed it, with its middle held. A reconstruction may have been missed, and no other thickness was tried."], "values": {"mean_surface_energy_J_per_m2": 2.0, "work_function_eV": [4.2, 3.81], "mean_tensile_surface_stress_averaged_over_directions_N_per_m": 1.2, "outer_atoms_move_out_from_slab_middle_A": [{"B": -0.23}, {"Y": -0.17}]}, "measured": ["Measured on YB4 (phase not stated): work function 3.45 eV (1890 K, effective work function, approximate, thermionic emission).", "Measured on YB4 (phase not stated): work function 3.2 eV (1530 to 1890 K, Richardson value, powder cathode on Ta after conditioning, thermionic emission)."], "structure": {"cell": {"a": 7.103, "c": 4.018}, "sites": [["Y", "4g", 0.182, 0.682, 0], ["B", "4e", 0, 0, 0.2032], ["B", "4h", 0.4127, 0.9127, 0.5], ["B", "8j", 0.0385, 0.1757, 0.5]], "relaxed_in": "r²SCAN", "starting_structure": "a calculated one from the Materials Project", "slab": {"atoms": 100, "thickness_A": 10.6, "surface_cell": {"a": 10.04, "b": 10.72, "gamma": 62.1}}}, "ground_state": {"method": "r²SCAN", "program": "dft", "energy_above_hull_meV_per_atom": 0, "magnetic_order": "none"}, "notes_on_the_results": {"notes": ["The cut breaks 42.0 Y–B (2.73 to 3.07 Å), 15.8 B–B (1.72 to 1.81 Å) and 10.5 Y–Y (3.66 to 3.68 Å) bonds per nm², for the two new faces together.", "Another cut of this face gives 2.06 J/m²."]}, "run_times": {"this_property": ["The learned potential PET-OMat, first guess at the structure, which DFT may not use (20 atoms): 8 s on 4 vCPUs (Intel Xeon).", "The learned potential PET-OMat, screening and relaxations of candidate slabs, 4 runs: from 55 s (at most 112 atoms, 1 face) to 4.1 min (at most 112 atoms, 11 faces) on 16 vCPUs, summing to 9.0 min.", "r²SCAN relaxation in a fixed cell, 4 runs (cell with vacuum): from 3.3 min (40 atoms, 54 k-points, 7 steps) to 12 min (100 atoms, 16 k-points, 6 steps) on 16 vCPUs (AMD EPYC), summing to 31 min.", "r²SCAN single point, 7 runs: from 13 s (20 atoms, 1,120 k-points) to 3.6 min (100 atoms, 36 k-points, cell with vacuum) on 16 vCPUs (AMD EPYC), summing to 11 min.", "Together these used 14 vCPU-hours.", "These runs were for 4 cuts of its faces together."]}}